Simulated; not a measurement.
{"formula": "ZnGa2O4", "space_group": "Fd-3m", "property": "the elastic constants, and the bulk, shear and Young's moduli", "method": {"name": "small strains, starting from the crystal as relaxed in revPBE", "program": "our DFT code", "run_in": "revPBE", "as_run": ["Our DFT code strained the relaxed crystal, in revPBE."], "in_general": "The cell is strained slightly along each independent direction, its atoms are relaxed, and the elastic constants are read from the stresses, in the ground state's own method and magnetic order. The moduli are Hill's means for a dense polycrystal at 0 K. They say how a perfect crystal gives at first, and nothing of when it yields or breaks. Our DFT code, VASP or ABINIT gives the forces and stresses, and our own scripts fit the constants to them. Outside our DFT code they also relax the atoms, and they correct VASP's stress for its cutoff."}, "notes": ["Our DFT code strained the relaxed crystal, in revPBE."], "values": {"bulk_modulus_in_GPa": 159, "shear_modulus_in_GPa": 75, "Young's_modulus_in_GPa": 194}, "structure": {"origin_choice": 2, "cell": {"a": 8.506}, "sites": [["Zn", "8a", 0.125, 0.125, 0.125], ["Ga", "16d", 0.5, 0.5, 0.5], ["O", "32e", 0.2617, 0.2617, 0.2617]], "relaxed_in": "revPBE", "starting_structure": "a calculated one from the Materials Project"}, "notes_on_the_results": {"notes": ["Elastic constants in GPa (atoms relaxed under strains of about 1%): C₁₁ = 220, C₁₂ = 128, C₄₄ = 104.", "A polycrystal, by Hill's mean: bulk modulus 159 GPa, shear modulus 74.9 GPa, Young's modulus 194 GPa, Poisson's ratio 0.30."]}, "run_times": {"this_calculation": ["Our DFT code, revPBE relaxation in a fixed cell for the elastic constants, 2 runs (14 atoms, 5×5×5 k-mesh, 5 steps): 23 to 25 s each on 4 vCPUs (Intel Xeon)."]}}